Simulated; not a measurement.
{"formula": "Ba8RhAs3I4", "space_group": "R-3m", "property": "electric field gradients and quadrupole couplings", "method": {"name": "r²SCAN+rVV10", "program": "dft", "known_error": "In our tests on 74 crystals, 83 quadrupole couplings of various elements lay typically 10% from the measured ones, and within 25% four times in five, though small ones can be far off."}, "notes": ["The gradients are for atoms at rest. Vzz is the tensor's principal value of largest size. A coupling is the size of eQVzz/h, for the isotope's tabulated quadrupole moment Q (Stone, IAEA, INDC(NDS)-0833, 2021). A site's number counts its element's sites in the structure's order.", "Spin–orbit coupling is left out, which can move the gradients at and beside I. In our tests it moved some heavy elements' by next to nothing, and Bi's in Bi₂Se₃ by over half.", "The remaining notes are on the crystal's structure and ground state.", "In our tests on compounds of Rh, Ir, Pd, Pt or Au with oxygen or a halogen, the gap in r²SCAN+rVV10 was typically 30 to 50% narrower than HSE06's, which may itself be too wide."], "caution": "Some of these results are doubtful; see the notes after them.", "structure": {"cell": {"a": 9.475, "c": 24.789}, "sites": [["Ba", "6c", 0, 0, 0.2643], ["Ba", "18h", 0.162, 0.838, 0.0667], ["Rh", "3a", 0, 0, 0], ["As", "9e", 0.5, 0, 0], ["I", "3b", 0, 0, 0.5], ["I", "9d", 0.5, 0, 0.5]], "relaxed_in": "r²SCAN+rVV10", "starting_structure": "a calculated one from the Alexandria database"}, "values": {"sites": {"Ba1": {"Vzz_1e21_V_per_m2": 2.58, "asymmetry": 0.0, "isotope": "137Ba", "quadrupole_coupling_size_MHz": 14.7, "highest_NQR_line_MHz": 7.35}, "Ba2": {"Vzz_1e21_V_per_m2": 5.94, "asymmetry": 0.47, "isotope": "137Ba", "quadrupole_coupling_size_MHz": 33.9, "highest_NQR_line_MHz": 17.6}, "Rh": {"Vzz_1e21_V_per_m2": -0.67, "asymmetry": 0.0}, "As": {"Vzz_1e21_V_per_m2": 3.54, "asymmetry": 0.23, "isotope": "75As", "quadrupole_coupling_size_MHz": 26.6, "highest_NQR_line_MHz": 13.4}, "I1": {"Vzz_1e21_V_per_m2": 0.13, "asymmetry": 0.0, "Vzz_axis": "along c", "isotope": "127I", "quadrupole_coupling_size_MHz": 2.16, "highest_NQR_line_MHz": 0.647}, "I2": {"Vzz_1e21_V_per_m2": 2.0, "asymmetry": 0.97, "isotope": "127I", "quadrupole_coupling_size_MHz": 33.3, "highest_NQR_line_MHz": 8.86}}}, "ground_state": {"method": "r²SCAN+rVV10", "program": "dft", "energy_above_hull_meV_per_atom": 0, "magnetic_order": "none"}, "notes_on_the_results": {"notes": ["By Löwdin's projections, I1's p orbital along the axis of Vzz holds 1.76 electrons, and the two across it 1.80 each on average; I2's p orbital along the axis of Vzz holds 1.76 electrons, and the two across it 1.79 each on average. These counts move charge from anions to cations, so they compare only between sites with like neighbours, and to about 0.03 electron. In our tests an imbalance of under 0.2 electron followed the gradient poorly.", "Where the asymmetry is near 1, Vzz's sign and axis say little."]}, "run_times": {"this_property": ["r²SCAN+rVV10 single point with electric field gradients (16 atoms, 4×4×4 k-mesh): 54 s on 4 vCPUs (Intel Xeon).", "r²SCAN+rVV10 single point (16 atoms, 4×4×4 k-mesh): 71 s on 4 vCPUs (Intel Xeon).", "Together these used 8.3 vCPU-minutes."]}}